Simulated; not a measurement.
{"material": "amorphous SiO₂/largely crystalline HfO₂ with an oxide layer of 75% Mo and 25% V", "family": "dipole layers between amorphous silica and largely crystalline hafnia", "design": {"dopant": "V", "codopant": "Mo", "share": 75}, "added_cations_1e14_per_cm2": {"Mo": 5.44, "V": 1.81}, "method": "Learned potentials made this structure. NEP89 quenched the two films, and PET-MAD relaxed them, and then, with every mass set to 25 u, melted the middle of the stack at 5000 K, held it at 3200 K for 4.5 ps, cooled it to 1400 K in 9 ps and then to 100 K, and relaxed it. r²SCAN at 500 eV (PAW, Γ point, dipole correction) then relaxed it for up to 12 steps, towards 0.12 eV/Å. Atoms tagged 0 stayed where the potentials put them, and those tagged 2 moved as one body. The undoped stacks' and crystalline oxides' values were calculated beforehand in the DFT code, with the same PAW files. A threshold shift is the vacuum step of a blank, which is the same stack with a layer of HfO₂, less this stack's.", "check_against_measurements": "This method missed its check: for six elements, differences between mean shifts were 0.32 V off, where 0.25 was allowed and predicting no change gives 0.44. That supports a large change's direction, and not its size. The other quantities are unchecked. No measured shift was compared for Mo. No measured shift was compared for V.", "limits": "There is no silicon channel, gate metal or fixed charge, and the layer was put at the interface by hand. The potentials have no explicit long-range electrostatics. PET-MAD's energies favour large dipoles more than r²SCAN's do, so it probably exaggerates differences between layers. The slab's free faces can set its gap. The melt's height is fixed by an assumed volume for each oxide, which the added thickness mostly repeats.", "note": "This is one small glass. Its step scatters from glass to glass by 0.6 to 1.2 V, depending on the layer, so only the mean of many is a prediction. A state's shares are as the DFT code divides it among the atoms, and another division would give other shares.", "zero_of_the_shifts": "The blank only adds HfO₂ to HfO₂, which should shift nothing, yet its vacuum step lies 0.26 ± 0.05 V from that of the stack with no layer, for an unknown cause. So the zero of these shifts is unsure by about that much, and those from the blank were mostly more negative than the measured ones. This layer's mean shift is negative from the blank and positive from the stack with no layer, so the calculation doesn't show which way it moves a threshold.", "threshold_shift_of_all_cells_V": {"mean": -0.216, "standard_error": 0.086, "cells": 121, "mean_from_the_stack_with_no_layer": 0.033}, "r2SCAN": {"vacuum_step_hafnia_less_silica_eV": -0.242, "slab_gap_eV": 2.246, "highest_filled_state_shares": {"O": 0.95, "Si": 0.0, "Hf": 0.05, "Mo": 0.0, "V": 0.0}, "lowest_empty_state_shares": {"O": 0.35, "Si": 0.0, "Hf": 0.05, "Mo": 0.5, "V": 0.1}, "threshold_shift_V": -0.532, "largest_force_left_eV_per_angstrom": 0.237, "dopants": {"Mo": {"effective_coordination_number": 3.87, "oxygen_bond_angstrom": 1.772, "share_of_its_oxygens_on_Si": 0.13, "share_of_its_oxygens_on_Hf": 0.61}, "V": {"effective_coordination_number": 3.9, "oxygen_bond_angstrom": 1.705, "share_of_its_oxygens_on_Si": 0.12, "share_of_its_oxygens_on_Hf": 0.88}}, "Si_O_Si_bridges": 46, "oxygens_on_one_Si": 4, "O_O_bonds": 0}, "structure_from_the_learned_potentials": {"cell_angstrom": [10.5, 10.5, 31.0], "elements": "O O O O O O Si O O O O Si O Si O O O O O O Si Si O O O Si O O Si Si O O Si O O O Si Si O O O Si O Si O Si O O O O O Si Si Si O O Si Si O Si O Si O Si O O O Si O O O Si O O O Hf O O O Hf Hf Hf O O O Hf Hf O O O O O O O O O O O Hf O O Hf O Hf O Hf O O Hf Hf O O Hf O O Hf Hf Hf O O O O O Hf Hf Hf O O O O O O Hf O O O Hf Hf O O Hf Hf O O O O Mo Mo V Mo O O O O O O O O O O O O O O O Mo O O O O O Mo Mo O V", "tags": "1000110101101101010001000110101111010011010010111001100011011011001000101211222212112122121222211111122121122121211221122221211112122112111222121111111111111111111111111111111", "positions_angstrom": [[10.44, 5.248, 12.511], [0.661, 9.747, 8.333], [6.392, 0.08, 6.069], [7.056, 6.276, 7.958], [9.034, 0.916, 11.866], [6.57, 4.454, 9.821], [3.548, 4.322, 8.58], [0.708, 10.492, 12.911], [1.014, 5.761, 5.71], [2.09, 8.927, 10.501], [7.06, 5.671, 12.078], [2.032, 4.522, 6.009], [3.46, 7.057, 11.627], [6.323, 9.39, 10.102], [0.21, 8.219, 6.215], [8.552, 2.04, 9.588], [8.786, 9.761, 7.058], [3.56, 5.523, 9.623], [6.623, 9.384, 8.483], [3.448, 2.837, 9.228], [7.683, 5.137, 8.889], [3.432, 8.672, 11.387], [4.848, 4.446, 7.611], [6.923, 8.059, 6.133], [3.56, 4.6, 5.358], [10.421, 5.746, 9.572], [4.585, 9.203, 15.399], [0.083, 6.417, 8.122], [1.602, 10.15, 9.578], [8.781, 2.547, 8.083], [7.133, 8.13, 10.756], [2.285, 4.551, 11.661], [1.584, 9.266, 13.495], [3.099, 9.317, 12.847], [0.452, 0.403, 5.955], [0.483, 2.624, 12.219], [10.4, 6.648, 6.512], [6.131, 1.59, 6.636], [0.229, 4.198, 10.07], [8.997, 7.433, 12.458], [1.228, 3.154, 5.56], [0.684, 4.098, 11.652], [7.602, 1.926, 7.195], [0.953, 1.858, 6.522], [1.126, 6.502, 10.395], [5.069, 4.354, 6.004], [8.815, 5.867, 9.866], [4.788, 9.165, 10.646], [7.229, 2.853, 11.725], [2.431, 1.623, 7.131], [10.278, 2.245, 7.576], [0.146, 1.07, 11.874], [7.855, 1.543, 10.961], [3.51, 1.493, 8.323], [5.62, 2.829, 5.684], [5.017, 1.381, 7.789], [7.449, 7.255, 12.082], [6.488, 4.283, 11.436], [8.871, 6.285, 6.025], [2.603, 5.954, 10.84], [0.79, 0.758, 10.418], [7.275, 6.494, 6.367], [6.966, 7.961, 16.207], [10.26, 6.726, 13.177], [2.263, 4.556, 7.621], [8.531, 4.134, 7.951], [6.782, 0.356, 10.669], [10.399, 9.663, 6.888], [6.222, 5.468, 5.612], [3.064, 0.186, 9.132], [0.971, 7.797, 13.1], [7.186, 9.444, 6.948], [4.582, 10.139, 18.139], [4.023, 10.224, 25.63], [1.394, 7.92, 19.348], [9.209, 0.383, 21.357], [9.26, 2.577, 23.629], [7.52, 7.784, 25.585], [7.525, 10.227, 25.633], [5.771, 3.825, 25.213], [5.612, 3.005, 21.535], [7.522, 1.166, 24.108], [0.945, 3.855, 21.51], [7.56, 1.15, 22.07], [4.021, 2.531, 25.58], [9.106, 1.363, 18.156], [4.026, 6.411, 24.107], [9.273, 0.047, 23.819], [9.072, 7.614, 19.167], [4.02, 4.974, 25.638], [10.471, 9.036, 21.299], [2.266, 2.571, 23.627], [0.526, 4.971, 25.642], [9.268, 7.825, 23.627], [5.775, 0.048, 23.815], [9.336, 5.324, 20.57], [0.438, 1.252, 22.0], [7.329, 3.892, 21.87], [2.187, 2.294, 21.5], [7.482, 6.764, 21.988], [2.786, 6.575, 16.679], [5.775, 9.076, 25.205], [5.768, 2.574, 23.624], [5.671, 7.586, 21.506], [7.521, 4.976, 25.642], [9.22, 3.636, 21.503], [6.023, 0.953, 15.87], [0.516, 2.529, 25.583], [9.27, 3.826, 25.217], [4.291, 0.332, 20.109], [5.774, 5.295, 23.823], [4.052, 1.35, 21.943], [7.522, 6.414, 24.112], [4.057, 6.528, 21.897], [2.665, 4.696, 14.227], [2.276, 9.073, 25.205], [0.526, 6.408, 24.11], [2.149, 2.089, 17.679], [6.235, 7.626, 19.381], [2.282, 7.82, 23.62], [7.515, 2.533, 25.585], [4.03, 7.782, 25.578], [9.274, 5.299, 23.83], [1.327, 6.356, 17.931], [4.022, 1.162, 24.105], [2.312, 5.43, 21.359], [0.652, 6.483, 22.033], [1.57, 10.284, 17.883], [2.696, 1.921, 19.585], [0.531, 7.779, 25.577], [5.723, 4.249, 19.765], [2.274, 5.293, 23.82], [9.273, 9.078, 25.21], [9.732, 0.06, 16.572], [4.841, 3.465, 14.696], [0.524, 10.22, 25.636], [9.378, 7.135, 21.327], [3.686, 4.964, 16.021], [9.08, 2.137, 20.15], [2.271, 0.045, 23.816], [0.522, 1.161, 24.11], [2.272, 3.825, 25.213], [0.219, 2.319, 17.786], [5.775, 7.824, 23.62], [10.233, 5.266, 17.4], [9.925, 10.421, 19.402], [9.37, 5.011, 15.809], [4.58, 0.313, 16.459], [0.969, 9.425, 19.891], [5.815, 7.909, 14.976], [5.365, 4.58, 17.198], [7.88, 9.178, 20.902], [4.502, 2.165, 17.688], [4.955, 4.163, 11.916], [3.649, 3.848, 21.576], [3.059, 1.139, 15.991], [4.997, 6.388, 14.988], [3.178, 2.066, 12.991], [5.715, 1.764, 19.925], [9.95, 6.436, 14.728], [7.684, 5.142, 15.917], [9.745, 3.492, 15.154], [2.208, 5.488, 19.46], [6.574, 7.994, 13.288], [2.409, 3.927, 17.07], [7.657, 8.673, 19.19], [7.55, 10.126, 18.204], [1.573, 9.46, 15.091], [5.074, 9.36, 21.066], [2.33, 10.137, 20.551], [7.483, 2.684, 17.873], [3.798, 3.603, 13.308], [5.829, 3.26, 18.296], [0.274, 8.042, 17.034], [0.629, 9.599, 16.6]]}, "structure_after_r2SCAN": {"cell_angstrom": [10.5, 10.5, 31.0], "elements": "O O O O O O Si O O O O Si O Si O O O O O O Si Si O O O Si O O Si Si O O Si O O O Si Si O O O Si O Si O Si O O O O O Si Si Si O O Si Si O Si O Si O Si O O O Si O O O Si O O O Hf O O O Hf Hf Hf O O O Hf Hf O O O O O O O O O O O Hf O O Hf O Hf O Hf O O Hf Hf O O Hf O O Hf Hf Hf O O O O O Hf Hf Hf O O O O O O Hf O O O Hf Hf O O Hf Hf O O O O Mo Mo V Mo O O O O O O O O O O O O O O O Mo O O O O O Mo Mo O V", "tags": "1000110101101101010001000110101111010011010010111001100011011011001000101211222212112122121222211111122121122121211221122221211112122112111222121111111111111111111111111111111", "positions_angstrom": [[10.427, 5.214, 12.547], [0.661, 9.747, 8.333], [6.392, 0.08, 6.069], [7.056, 6.276, 7.958], [9.066, 0.872, 11.867], [6.57, 4.432, 9.806], [3.548, 4.322, 8.58], [0.707, 10.448, 12.988], [1.014, 5.761, 5.71], [2.131, 8.863, 10.448], [7.111, 5.606, 12.052], [2.032, 4.522, 6.009], [3.481, 7.026, 11.648], [6.348, 9.356, 10.11], [0.21, 8.219, 6.215], [8.575, 2.006, 9.578], [8.786, 9.761, 7.058], [3.55, 5.489, 9.657], [6.623, 9.384, 8.483], [3.448, 2.837, 9.228], [7.683, 5.137, 8.889], [3.452, 8.635, 11.376], [4.848, 4.446, 7.611], [6.923, 8.059, 6.133], [3.56, 4.6, 5.358], [10.436, 5.734, 9.58], [4.766, 8.633, 15.699], [0.083, 6.417, 8.122], [1.618, 10.114, 9.581], [8.781, 2.547, 8.083], [7.161, 8.095, 10.768], [2.284, 4.558, 11.758], [1.604, 9.203, 13.513], [3.092, 9.29, 12.818], [0.452, 0.403, 5.955], [0.493, 2.59, 12.222], [10.4, 6.648, 6.512], [6.131, 1.59, 6.636], [0.248, 4.189, 10.097], [8.977, 7.385, 12.544], [1.228, 3.154, 5.56], [0.695, 4.077, 11.69], [7.602, 1.926, 7.195], [0.953, 1.858, 6.522], [1.139, 6.482, 10.406], [5.069, 4.354, 6.004], [8.826, 5.856, 9.859], [4.81, 9.129, 10.635], [7.275, 2.816, 11.703], [2.431, 1.623, 7.131], [10.278, 2.245, 7.576], [0.177, 1.023, 11.922], [7.896, 1.498, 10.957], [3.51, 1.493, 8.323], [5.62, 2.829, 5.684], [5.017, 1.381, 7.789], [7.451, 7.198, 12.091], [6.515, 4.23, 11.422], [8.871, 6.285, 6.025], [2.604, 5.921, 10.887], [0.822, 0.687, 10.473], [7.275, 6.494, 6.367], [7.416, 7.679, 16.042], [10.24, 6.669, 13.265], [2.263, 4.556, 7.621], [8.531, 4.134, 7.951], [6.817, 0.315, 10.674], [10.399, 9.663, 6.888], [6.222, 5.468, 5.612], [3.064, 0.186, 9.132], [0.954, 7.742, 13.139], [7.186, 9.444, 6.948], [4.933, 9.5, 18.461], [4.372, 9.598, 25.994], [1.896, 7.524, 19.637], [9.554, -0.254, 21.76], [9.608, 1.951, 23.992], [7.868, 7.158, 25.948], [7.874, 9.6, 25.996], [6.119, 3.199, 25.576], [5.952, 2.393, 21.894], [7.871, 0.54, 24.471], [1.32, 3.198, 21.828], [7.923, 0.512, 22.433], [4.37, 1.905, 25.943], [9.556, 0.807, 18.542], [4.374, 5.785, 24.47], [9.621, -0.579, 24.182], [9.522, 7.007, 19.561], [4.369, 4.348, 26.002], [10.867, 8.374, 21.782], [2.614, 1.945, 23.991], [0.874, 4.345, 26.006], [9.616, 7.199, 23.99], [6.123, -0.578, 24.179], [9.658, 4.654, 20.951], [0.769, 0.633, 22.376], [7.688, 3.237, 22.23], [2.552, 1.616, 21.837], [7.816, 6.13, 22.349], [3.529, 6.056, 17.095], [6.124, 8.45, 25.568], [6.117, 1.948, 23.988], [6.01, 6.974, 21.875], [7.869, 4.35, 26.006], [9.582, 2.972, 21.898], [6.438, 0.253, 16.227], [0.864, 1.903, 25.946], [9.618, 3.2, 25.58], [4.69, -0.253, 20.4], [6.123, 4.669, 24.186], [4.442, 0.74, 22.286], [7.871, 5.788, 24.476], [4.408, 5.909, 22.25], [3.022, 4.542, 14.456], [2.625, 8.447, 25.569], [0.875, 5.782, 24.474], [2.558, 1.598, 17.97], [6.657, 6.983, 19.748], [2.63, 7.194, 23.984], [7.864, 1.907, 25.949], [4.378, 7.156, 25.942], [9.622, 4.673, 24.194], [1.955, 5.98, 18.209], [4.371, 0.536, 24.468], [2.66, 4.784, 21.705], [1.002, 5.832, 22.389], [2.133, 9.961, 17.848], [3.061, 1.421, 19.886], [0.88, 7.153, 25.94], [6.078, 3.626, 20.063], [2.623, 4.667, 24.184], [9.622, 8.452, 25.574], [10.088, -0.48, 16.96], [5.092, 3.034, 14.658], [0.872, 9.594, 25.999], [9.721, 6.448, 21.695], [4.221, 4.445, 16.238], [9.452, 1.468, 20.531], [2.619, -0.581, 24.18], [0.87, 0.535, 24.473], [2.62, 3.199, 25.576], [0.609, 1.842, 18.123], [6.124, 7.198, 23.984], [10.987, 4.924, 17.39], [10.508, 9.843, 19.78], [9.831, 4.84, 15.982], [4.934, -0.256, 16.793], [1.348, 8.856, 20.451], [6.065, 7.515, 15.063], [5.828, 3.836, 17.4], [8.295, 8.532, 21.31], [4.908, 1.493, 18.096], [4.998, 4.09, 11.946], [4.0, 3.219, 21.92], [3.613, 0.755, 16.187], [5.553, 5.86, 15.16], [3.132, 2.013, 12.982], [6.129, 1.143, 20.299], [9.955, 6.339, 14.818], [8.249, 4.773, 16.58], [10.105, 3.414, 15.113], [2.549, 4.99, 19.805], [6.499, 7.831, 13.287], [2.955, 3.36, 17.207], [8.072, 8.035, 19.595], [8.013, 9.512, 18.647], [1.701, 9.327, 15.111], [5.425, 8.741, 21.349], [2.688, 9.732, 20.99], [7.901, 2.034, 18.241], [3.954, 3.431, 13.391], [6.243, 2.613, 18.63], [0.954, 7.603, 17.202], [1.061, 9.207, 16.764]]}, "run_times": ["melt and quench of 2 cells with the learned potential PET-MAD, 64 runs (175 atoms): 3,344 to 6,126 s each on 4 vCPUs (AMD EPYC, Intel Xeon).", "r²SCAN relaxation, 128 runs (175 atoms): 108 to 1,922 s each on 16 vCPUs (AMD EPYC, Intel Xeon).", "HSE06 single point, 3 runs (175 atoms): 608 to 1,364 s each on 16 vCPUs (AMD EPYC, Intel Xeon)."]}